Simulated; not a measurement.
{"formula": "NaNiO2", "space_group": "C2/m", "property": "the elastic constants, and the bulk, shear and Young's moduli", "method": {"name": "small strains, starting from the crystal as relaxed in r²SCAN+rVV10", "program": "our DFT code", "run_in": "r²SCAN+rVV10", "as_run": ["Our DFT code strained the relaxed crystal, in r²SCAN+rVV10."], "in_general": "The cell is strained slightly along each independent direction, its atoms are relaxed, and the elastic constants are read from the stresses, in the ground state's own method and magnetic order. The moduli are Hill's means for a dense polycrystal at 0 K. They say how a perfect crystal gives at first, and nothing of when it yields or breaks. Our DFT code, VASP or ABINIT gives the forces and stresses, and our own scripts fit the constants to them. Outside our DFT code they also relax the atoms, and they correct VASP's stress for its cutoff."}, "notes": ["Our DFT code strained the relaxed crystal, in r²SCAN+rVV10."], "structure": {"cell": {"a": 5.309, "b": 2.817, "c": 5.523, "beta": 110.76}, "sites": [["Na", "2a", 0, 0, 0], ["Ni", "2d", 0, 0.5, 0.5], ["O", "4i", 0.2143, 0, 0.6972]], "relaxed_in": "r²SCAN+rVV10", "starting_structure": "a measured one from the Crystallography Open Database"}, "values": {"bulk_modulus_in_GPa": 137, "shear_modulus_in_GPa": 83, "Young's_modulus_in_GPa": 208}, "notes_on_the_results": {"notes": ["Elastic constants in GPa (atoms relaxed under strains of about 1%, x along a and y in the plane of a and b): C₁₁ = 230, C₁₂ = 87.8, C₁₃ = 68.2, C₂₂ = 347, C₂₃ = 77.8, C₃₃ = 221, C₄₄ = 76.4, C₅₅ = 77.5, C₆₆ = 89.5, C₁₅ = 0.2, C₂₅ = 22.9, C₃₅ = 10.9, C₄₆ = 23.5.", "A polycrystal, by Hill's mean: bulk modulus 137 GPa, shear modulus 83.4 GPa, Young's modulus 208 GPa, Poisson's ratio 0.25."]}, "run_times": {"this_calculation": ["Our DFT code, r²SCAN+rVV10 relaxation in a fixed cell for the elastic constants, 9 runs (4 atoms, 26×26×26 k-mesh, spin-polarised): from 2.4 min (1 step) to 17 min (5 steps) on 16 vCPUs, summing to 66 min."]}}